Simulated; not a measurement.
{"property": "hyperfine couplings of a paramagnetic defect, as ESR and ENDOR would see them", "host": "wurtzite ZnO", "formula": "ZnO", "defect": "N on a site of O next to Na on a site of Zn", "symbol": "N_O–Na_Zn", "charge": -1, "spin_S": "1/2", "method": "Every coupling is calculated by DFT, and not measured, in the plane-wave PAW program VASP 6.6.1 (a patched build), with the tensors as in Szász, Hornos, Marsman and Gali (Phys. Rev. B 88, 075202). Each is under its method's name: the screened hybrid HSE06; DD-PBE0, an unscreened hybrid with a share of 1/ε∞ = 0.229 of exact exchange (with ε∞ from r²SCAN in our DFT code); the meta-GGA r²SCAN; or the GGA PBEsol. With less exact exchange a trapped carrier tends to spread further. The cell has 140 sites, on r²SCAN's lattice from our DFT code, with the Γ point alone, a cutoff of 400 eV and the PAW files N, Na_pv, O and Zn_GW. The starting structure and the spin came from an earlier search over sites, shapes and spins, in r²SCAN and HSE06 in our DFT code. HSE06 relaxed it at that spin, aiming at forces under 0.05 eV/Å. Each method was then made self-consistent at that one structure and spin, from HSE06's orbitals. To show the one k-point's error, which is probably smaller in the hybrids, PBEsol was also run on a 2×2×2 Monkhorst–Pack mesh. The contact term includes VASP's perturbative term for the core's polarisation at N and O, which VASP finds with a GGA's potential in every method. It leaves out the frozen core's polarisation at Na and Zn. The calculation is scalar-relativistic, with no spin–orbit coupling, and so has no g shift and no orbital term. It has no vibrations either. Nuclear spins, moments and abundances are from EasySpin's table, after Stone (IAEA INDC(NDS)-0658 and 0650). For Zn the quadrupole moment is from Stone's later table (INDC(NDS)-0833).", "lab_check": "For nuclei other than transition-metal guests' own, the method passed its check against 73 measured couplings of 45 centres: HSE06's median error in a coupling's size was 7%, with 65 within 30%. DD-PBE0's was 7%, r²SCAN's 10% and PBEsol's 19%. HSE06's median error in 16 measured quadrupole couplings' sizes was 8%, and 58 of 71 centres had the point group of their source's model. Signs weren't checked, and many of the measured values were read from abstracts or from others' tables. Another 8 measured centres have no finished calculation.", "known_error": "In tests in HSE06 on a few centres, the largest coupling of the atom with the most spin changed by up to 7% in a cell twice as large (5 centres, in SiC, AlN, Si₃N₄ and HfO₂), by up to 3% with a higher cutoff and finer grids (9 centres), and by under 1% when relaxed further (10). In the first two of those tests, weaker couplings changed by up to 11% and 6%. All of those were at the Γ point. For five more centres in smaller cells of InGaZnO₄, In₂O₃ and ZnO, three of them at a mean-value point, the higher cutoff and finer grids changed none by over 4%. In narrower gaps the spin reaches further, and the errors are larger: for Se⁺ in Si, in PBEsol, 512 sites on a mesh changed the nearest Si's coupling by about 20%, and a weaker one by over a factor of two. Each PAW file was tested on a few small radicals or free ions, against all-electron X2C in PySCF in the same functional, with the coupling's operator by our own code. Each isotope below has VASP's error in a for the worst test with s-like spin, and for the worst with pure p or d spin, whose a comes from polarisation alone, where there was such a test. Those errors are percentages of the all-electron HSE06 value, and a positive one lies on the side away from zero. With p or d spin, much of r²SCAN's and PBEsol's difference from HSE06 in a is this error in the core's treatment, so b and the atoms' spins compare the functionals more fairly. The field gradients weren't tested in that way. Quadrupole couplings of B, Zn, Ga, Ge and In may be somewhat off. Searching 61 defects again, with three times the random moves, found a lower state at 7 of their 183 stable charges (4%).", "definitions": "Couplings are for H = S·A·I, with the state's whole spin S, and include the sign of the isotope's magnetic moment. The isotropic part a is the contact term. The axial part b is half of the dipolar principal value of largest size, so an axial tensor has a + 2b along its axis and a − b across it. At g = 2, 28.0 MHz splits a line by 1 mT. Vzz is the electric field gradient's principal value of largest size, and η is |Vxx − Vyy|/|Vzz|. In the methods other than HSE06, b and Vzz are from the principal values whose axes lie nearest to HSE06's. An atom's spin is the net spin, in electrons, of all the space that is nearer to it than to any other atom, so a vacancy's is shared among its neighbours. The parts by angular momentum are those within its PAW sphere, which misses much of a diffuse orbital and can take in some of a neighbour's. Places are in Å from the defect's middle. They and the axes are in the Cartesian frame of the primitive cell below. A small v is a vacancy.", "structure_in_HSE06": {"in_words": "One N lies on a 4-fold site of O, with 3 Zn at 1.93 Å and 1 Na at 2.30 Å. One Na lies on a 4-fold site of Zn, with 3 O at 2.16 to 2.17 Å and 1 N at 2.30 Å. Those two atoms are 2.30 Å apart.", "atoms_as_element_x_y_z_spin": ["N 0.00 0.00 1.15 0.85", "Na 0.00 0.00 -1.15 0.04", "Zn 1.65 0.95 1.48 0.01", "Zn -1.65 0.95 1.48 0.01", "Zn 0.00 -1.90 1.48 0.01", "O -1.79 1.04 -1.80 0.00", "O 1.78 1.04 -1.80 0.00", "O 0.00 -2.06 -1.80 0.00"]}, "spin_on_all_atoms_by_element": {"HSE06": {"N": 0.85, "Na": 0.04, "O": 0.08, "Zn": 0.04}, "DD-PBE0": {"N": 0.85, "Na": 0.04, "O": 0.08, "Zn": 0.04}, "r²SCAN": {"N": 0.83, "Na": 0.03, "O": 0.09, "Zn": 0.05}, "PBEsol": {"N": 0.76, "Na": 0.03, "O": 0.14, "Zn": 0.08}, "PBEsol on the mesh": {"N": 0.76, "Na": 0.03, "O": 0.13, "Zn": 0.08}}, "isotopes": {"¹⁴N": {"I": "1", "γ/2π_MHz/T": 3.078, "Q_barn": 0.02044, "natural_abundance_percent": 99.632, "tests_on_radicals": {"with s-like spin": {"all_electron_a_in_HSE06_MHz": 127, "VASP's_error_percent": {"HSE06": 2, "r²SCAN": 13, "PBEsol": 5}}, "with pure p spin": {"all_electron_a_in_HSE06_MHz": 26.2, "VASP's_error_percent": {"HSE06": 6, "r²SCAN": 67, "PBEsol": 22}}, "VASP's_error_in_b_in_HSE06_percent": 3}}, "²³Na": {"I": "3/2", "γ/2π_MHz/T": 11.269, "Q_barn": 0.104, "natural_abundance_percent": 100.0, "tests_on_radicals": {"with s-like spin": {"all_electron_a_in_HSE06_MHz": 877, "VASP's_error_percent": {"HSE06": -3, "r²SCAN": -13, "PBEsol": -3}}}}, "⁶⁷Zn": {"I": "5/2", "γ/2π_MHz/T": 2.669, "Q_barn": 0.122, "natural_abundance_percent": 4.1, "tests_on_radicals": {"with s-like spin": {"all_electron_a_in_HSE06_MHz": 577, "VASP's_error_percent": {"HSE06": -2, "r²SCAN": -1, "PBEsol": 0}}, "VASP's_error_in_b_in_HSE06_percent": 3}}, "¹⁷O": {"I": "5/2", "γ/2π_MHz/T": -5.774, "Q_barn": -0.0256, "natural_abundance_percent": 0.038, "tests_on_radicals": {"with s-like spin": {"all_electron_a_in_HSE06_MHz": -275, "VASP's_error_percent": {"HSE06": 3, "r²SCAN": 15, "PBEsol": 6}}, "with pure p spin": {"all_electron_a_in_HSE06_MHz": -58.8, "VASP's_error_percent": {"HSE06": 5, "r²SCAN": 69, "PBEsol": 19}}, "VASP's_error_in_b_in_HSE06_percent": 2}}}, "about_the_shells": "No symmetry was imposed on the runs. The approximate point group has those of the crystal's operations that keep the nearby atoms within 0.07 Å (0.2 Å in a flexible network, if its bonds match), and the main spins and their couplings within 15%, in HSE06 or on a mesh if one was run. Spins and tensors are averaged over it, since the supercell and its k-point often have less symmetry than the defect. Where they split like nuclei by more than that, the group found is too low. A shell is the nuclei of one element that lie about as far from the defect's middle and whose principal values match within about 5% of the largest, by symmetry or by chance. Its values are their mean, and its place, neighbours and axis are those of one of them. Only the defect's own atoms, those with the most spin and the most strongly coupled are given, and none that lies nearly as close to the defect's image in the next cell. The values are for one frozen structure, whose spin can be gathered on fewer atoms than ESR finds. A real centre that hops or tunnels between like distortions shows their average, and one on another of the host's sites may differ.", "approximate_point_group": "C3v", "shells": [{"nucleus": "¹⁴N", "count": 1, "role": "the defect's own and the one with the most spin in HSE06", "place_Å": "0.00 0.00 1.15", "neighbours": "3 Zn at 1.93 Å and 1 Na at 2.30 Å", "spin_on_each_atom": {"HSE06": 0.851, "DD-PBE0": 0.847, "r²SCAN": 0.827, "PBEsol": 0.756, "PBEsol on the mesh": 0.758}, "spin_in_its_sphere_in_HSE06": {"s": 0.02, "p": 0.545}, "isotropic_a_MHz": {"HSE06": 26.3, "DD-PBE0": 25.7, "r²SCAN": 55.8, "PBEsol": 20.9, "PBEsol on the mesh": 20.6}, "core's_part_of_a_in_HSE06_MHz": -39.5, "axial_b_MHz": {"HSE06": 38.5, "DD-PBE0": 38.4, "r²SCAN": 37.9, "PBEsol": 34.1, "PBEsol on the mesh": 34.1}, "principal_values_in_HSE06_MHz": [103, -12.1, -12.1], "axis_of_b_in_HSE06": "0.00 0.00 1.00", "quadrupole_coupling_eQVzz/h_MHz": {"HSE06": 5.17, "DD-PBE0": 5.14, "r²SCAN": 4.82, "PBEsol": 4.34, "PBEsol on the mesh": 4.29}, "η_in_HSE06": 0.0}, {"nucleus": "²³Na", "count": 1, "role": "the defect's own", "place_Å": "0.00 0.00 -1.15", "from_the_nearest_atom_with_the_most_spin_Å": 2.3, "neighbours": "3 O at 2.16 to 2.17 Å and 1 N at 2.30 Å", "spin_on_each_atom": {"HSE06": 0.037, "DD-PBE0": 0.037, "r²SCAN": 0.034, "PBEsol": 0.032, "PBEsol on the mesh": 0.033}, "spin_in_its_sphere_in_HSE06": {"s": 0.005, "p": 0.008}, "isotropic_a_MHz": {"HSE06": 38.7, "DD-PBE0": 38.3, "r²SCAN": 31.6, "PBEsol": 28.1, "PBEsol on the mesh": 30.1}, "axial_b_MHz": {"HSE06": 9.03, "DD-PBE0": 9.04, "r²SCAN": 9.02, "PBEsol": 8.5, "PBEsol on the mesh": 8.41}, "principal_values_in_HSE06_MHz": [56.8, 29.7, 29.7], "axis_of_b_in_HSE06": "0.00 0.00 1.00", "quadrupole_coupling_eQVzz/h_MHz": {"HSE06": 4.5, "DD-PBE0": 4.49, "r²SCAN": 4.31, "PBEsol": 4.0, "PBEsol on the mesh": 4.0}, "η_in_HSE06": 0.0}, {"nucleus": "⁶⁷Zn", "count": 3, "place_Å": "0.00 -1.90 1.48", "from_the_nearest_atom_with_the_most_spin_Å": 1.93, "neighbours": "1 N at 1.93 Å and 3 O at 1.98 to 2.01 Å", "spin_on_each_atom": {"HSE06": 0.01, "DD-PBE0": 0.011, "r²SCAN": 0.013, "PBEsol": 0.02, "PBEsol on the mesh": 0.02}, "spin_in_its_sphere_in_HSE06": {"s": -0.007, "p": -0.005, "d": 0.018}, "isotropic_a_MHz": {"HSE06": -27.5, "DD-PBE0": -27.1, "r²SCAN": -30.4, "PBEsol": -25.6, "PBEsol on the mesh": -26.1}, "axial_b_MHz": {"HSE06": -2.15, "DD-PBE0": -2.21, "r²SCAN": -2.59, "PBEsol": -3.1, "PBEsol on the mesh": -3.13}, "principal_values_in_HSE06_MHz": [-31.8, -26.1, -24.5], "axis_of_b_in_HSE06": "1.00 0.00 0.00", "quadrupole_coupling_eQVzz/h_MHz": {"HSE06": -14.1, "DD-PBE0": -14.1, "r²SCAN": -13.5, "PBEsol": -13.0, "PBEsol on the mesh": -12.7}, "η_in_HSE06": 0.84}, {"nucleus": "¹⁷O", "count": 3, "place_Å": "-1.64 0.95 3.49", "from_the_nearest_atom_with_the_most_spin_Å": 3.01, "neighbours": "4 Zn at 1.96 to 2.01 Å", "spin_on_each_atom": {"HSE06": 0.023, "DD-PBE0": 0.023, "r²SCAN": 0.026, "PBEsol": 0.034, "PBEsol on the mesh": 0.034}, "spin_in_its_sphere_in_HSE06": {"s": 0.002, "p": 0.02}, "isotropic_a_MHz": {"HSE06": -12.5, "DD-PBE0": -12.4, "r²SCAN": -13.1, "PBEsol": -12.1, "PBEsol on the mesh": -11.1}, "core's_part_of_a_in_HSE06_MHz": 3.24, "axial_b_MHz": {"HSE06": -4.26, "DD-PBE0": -4.33, "r²SCAN": -4.89, "PBEsol": -5.8, "PBEsol on the mesh": -5.81}, "principal_values_in_HSE06_MHz": [-21.0, -8.25, -8.13], "axis_of_b_in_HSE06": "-0.55 0.32 0.77", "quadrupole_coupling_eQVzz/h_MHz": {"HSE06": 0.48, "DD-PBE0": 0.48, "r²SCAN": 0.43, "PBEsol": 0.33, "PBEsol on the mesh": 0.37}, "η_in_HSE06": 0.1}, {"nucleus": "⁶⁷Zn", "count": 1, "place_Å": "0.00 0.00 4.04", "from_the_nearest_atom_with_the_most_spin_Å": 2.89, "neighbours": "4 O at 1.97 to 2.00 Å", "spin_on_each_atom": {"HSE06": 0.004, "DD-PBE0": 0.004, "r²SCAN": 0.004, "PBEsol": 0.005, "PBEsol on the mesh": 0.005}, "spin_in_its_sphere_in_HSE06": {"s": -0.001, "p": -0.002, "d": 0.003}, "isotropic_a_MHz": {"HSE06": -5.91, "DD-PBE0": -5.79, "r²SCAN": -6.12, "PBEsol": -3.73, "PBEsol on the mesh": -4.16}, "axial_b_MHz": {"HSE06": 0.47, "DD-PBE0": 0.47, "r²SCAN": 0.49, "PBEsol": 0.46, "PBEsol on the mesh": 0.47}, "principal_values_in_HSE06_MHz": [-6.38, -6.38, -4.97], "axis_of_b_in_HSE06": "0.00 0.00 1.00", "quadrupole_coupling_eQVzz/h_MHz": {"HSE06": 4.97, "DD-PBE0": 4.95, "r²SCAN": 4.81, "PBEsol": 4.52, "PBEsol on the mesh": 4.51}, "η_in_HSE06": 0.0}, {"nucleus": "¹⁷O", "count": 3, "place_Å": "0.00 -2.06 -1.80", "from_the_nearest_atom_with_the_most_spin_Å": 3.6, "neighbours": "3 Zn at 1.91 to 1.92 Å and 1 Na at 2.17 Å", "spin_on_each_atom": {"HSE06": 0.003, "DD-PBE0": 0.003, "r²SCAN": 0.004, "PBEsol": 0.007, "PBEsol on the mesh": 0.006}, "spin_in_its_sphere_in_HSE06": {"p": 0.003}, "isotropic_a_MHz": {"HSE06": -0.7, "DD-PBE0": -0.66, "r²SCAN": -0.52, "PBEsol": -0.26, "PBEsol on the mesh": -0.31}, "core's_part_of_a_in_HSE06_MHz": 0.51, "axial_b_MHz": {"HSE06": -0.82, "DD-PBE0": -0.83, "r²SCAN": -0.94, "PBEsol": -1.34, "PBEsol on the mesh": -1.17}, "principal_values_in_HSE06_MHz": [-2.34, 0.14, 0.11], "axis_of_b_in_HSE06": "0.00 0.72 0.69", "quadrupole_coupling_eQVzz/h_MHz": {"HSE06": 3.91, "DD-PBE0": 3.93, "r²SCAN": 3.91, "PBEsol": 3.92, "PBEsol on the mesh": 3.96}, "η_in_HSE06": 0.01}, {"nucleus": "¹⁷O", "count": 6, "place_Å": "1.63 -2.84 0.86", "from_the_nearest_atom_with_the_most_spin_Å": 3.29, "neighbours": "4 Zn at 1.96 to 1.99 Å", "spin_on_each_atom": {"HSE06": -0.001, "DD-PBE0": -0.001, "r²SCAN": -0.001, "PBEsol": -0.001, "PBEsol on the mesh": -0.001}, "spin_in_its_sphere_in_HSE06": {"p": -0.001}, "isotropic_a_MHz": {"HSE06": 1.81, "DD-PBE0": 1.8, "r²SCAN": 1.98, "PBEsol": 2.06, "PBEsol on the mesh": 2.05}, "core's_part_of_a_in_HSE06_MHz": -0.09, "axial_b_MHz": {"HSE06": -0.2, "DD-PBE0": -0.2, "r²SCAN": -0.23, "PBEsol": -0.26, "PBEsol on the mesh": -0.28}, "principal_values_in_HSE06_MHz": [2.07, 1.94, 1.42], "axis_of_b_in_HSE06": "0.77 -0.38 0.50", "quadrupole_coupling_eQVzz/h_MHz": {"HSE06": -0.35, "DD-PBE0": -0.36, "r²SCAN": -0.37, "PBEsol": -0.38, "PBEsol on the mesh": -0.38}, "η_in_HSE06": 0.52}], "agreement_between_methods": {"about": "Each is against HSE06. The overlap is 1 − Σ|s − s′|/Σ(|s| + |s′|) over all atoms, and is 1 where their spins are the same. The counts and the mean are over the shells above that have a principal value of 5 MHz or more in HSE06, and the mean is of the changes' sizes, in the principal value whose axis lies nearest to that of HSE06's largest. DD-PBE0 has nearly HSE06's share of exact exchange in this host, so their agreement is little test.", "DD-PBE0": {"overlap_of_the_atoms'_spins": 1.0, "shells_with_the_same_sign_of_a": "5 of 5", "same_strongest_shell": true, "mean_change_in_the_largest_principal_value_percent": 1}, "r²SCAN": {"overlap_of_the_atoms'_spins": 0.97, "shells_with_the_same_sign_of_a": "5 of 5", "same_strongest_shell": true, "mean_change_in_the_largest_principal_value_percent": 13}, "PBEsol": {"overlap_of_the_atoms'_spins": 0.9, "shells_with_the_same_sign_of_a": "5 of 5", "same_strongest_shell": true, "mean_change_in_the_largest_principal_value_percent": 16}}, "host_crystal": {"space_group": "P6_3mc", "primitive_cell_Å": ["3.2354 0.0000 0.0000", "-1.6177 2.8020 0.0000", "0.0000 0.0000 5.2115"], "supercell_matrix": [[2, 4, -1], [1, -3, -1], [-4, -3, -1]], "nearest_image_Å": 12.4}, "run_times": ["a rough start in PBEsol or PBEsol+U, an HSE06 relaxation, and the couplings in HSE06 and then in the three other methods, and in PBEsol on a mesh, in VASP (140 atoms): 4,720 s on 32 vCPUs (AMD EPYC)."]}